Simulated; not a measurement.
{"formula": "CrTe2", "space_group": "P6_3mc", "property": "relaxed structure and formation energy", "method": {"name": "r²SCAN+rVV10", "program": "dft", "known_error": "On layered crystals in our tests, it missed measured formation enthalpies by 0.08 eV per atom and volumes by 1.9% on average. Its competing phases and elements may have used any of our builds. Put on one zero, their energies agreed within 0.13 meV per atom in nine of ten, but about one magnetic run in fifty ended in another state."}, "notes": ["The values with spin–orbit coupling rest on a further run, with no atom moved and the spins started along c. All the others leave it out.", "The hull is built from a list of measured and predicted phases of these elements, in the same method. Most of those were relaxed by a learned potential and then loosely by DFT, which in a few left the potential's cell as it was.", "In our tests the cohesive energies of 22 transition metals missed by 0.4 eV per atom on average, and a compound carries its elements' errors in proportion.", "The states at the Fermi level are averaged over about 0.1 eV.", "A label such as Te1 counts that element's sites, in the structure's order.", "The formation energy is relative to antiferromagnetic bcc Cr and trigonal Te.", "r²SCAN+rVV10 can give a metal moments that are too large, or that the real one lacks, and can choose the wrong order.", "r²SCAN's large moments on Cr made several metals' volumes over 5% too large in our tests."], "caution": "Some of these results are doubtful; see the notes after them.", "structure": {"cell": {"a": 3.806, "c": 12.603}, "sites": [["Cr", "2b", "1/3", "2/3", 0], ["Te", "2a", 0, 0, 0.1245], ["Te", "2b", "1/3", "2/3", 0.3762]], "relaxed_in": "r²SCAN+rVV10", "before_relaxation": {"source": "a calculated one from the Open Quantum Materials Database", "space_group": "Pmn2_1", "cell": {"a": 3.751, "b": 6.494, "c": 13.105}, "sites": [["Cr", "2a", 0, 0.0083, 0], ["Cr", "2a", 0, 0.4502, 0.4969], ["Te", "2a", 0, 0.1373, 0.6284], ["Te", "2a", 0, 0.361, 0.1113], ["Te", "2a", 0, 0.695, 0.8683], ["Te", "2a", 0, 0.803, 0.3851]]}}, "values": {"formation_energy_eV_per_atom": -0.354, "energy_above_hull_meV_per_atom": 29, "cohesive_energy_eV_per_atom": 3.27, "band_gap_eV": 0.0, "states_at_fermi_level_per_eV_per_atom": 0.44, "unenhanced_sommerfeld_coefficient_mJ_per_K2_per_mol_of_atoms": 1.04, "density_g_per_cm3": 6.45, "volume_Å3_per_atom": 26.35, "magnetic_order": "ferromagnetic", "kind_of_order_is_decided_in_this_method": false, "net_moment_μB_per_formula_unit": 2.56, "formation_energy_with_spin_orbit_eV_per_atom": -0.357, "band_gap_with_spin_orbit_eV": 0.0, "states_at_fermi_level_with_spin_orbit_per_eV_per_atom": 0.45, "dimensions_of_bonding": 2, "is_polar": true, "nearest_neighbours_Å": {"Cr–Te": 2.7}, "neighbours": {"Cr": "6 Te at 2.70 Å [CrTe₆ octahedron]", "Te1": "3 Cr at 2.70 Å", "Te2": "3 Cr at 2.70 Å"}, "shortest_distances_of_other_pairs_Å": {"Cr–Cr": 3.81}, "lowest_mixture_of_other_formulas": [{"formula": "Cr5Te8", "space_group": "C2/m", "share_of_atoms": 0.867, "formation_energy_eV_per_atom": -0.442, "structure_is_from": "the Materials Project"}, {"formula": "Te", "share_of_atoms": 0.133}], "energy_above_that_mixture_meV_per_atom": 29}, "measured": ["Measured on CrTe2 (P-3m1): saturation moment per atom 0.7 μB (magnetisation).", "Measured on CrTe2 (P-3m1): saturation moment per atom 0.5667 μB."], "notes_on_the_results": {"notes": ["DFT reaches this structure both by itself and after a learned potential has taken the relaxation's first steps. No distortion of lower symmetry was looked for, except any that an order of spins or orbitals brings, so the crystal may be unstable against one.", "The crystal's relaxation began in space group Pmn2_1 with 12 atoms in the primitive cell, and ended within 0.03 Å of the higher symmetry of space group P6_3mc.", "Through its 6 Te, Cr shares edges with 6 Cr.", "The strongest bonds, judged by their lengths, form layers, and the shortest contact between those is Te–Te at 3.86 Å.", "Another structure of this formula, one from the Materials Project in space group P-3m1, lies 11 meV per atom below the crystal. That structure has a formation energy of −0.365 eV per atom and 26.0 Å³ per atom, and is listed with 3 atoms in its primitive cell. On its own mesh of k-points, that structure's gap is zero in r²SCAN+rVV10 (a full calculation may find another magnetic order, and a gap that differs by about 1 eV).", "The magnetic order is undecided, since the lowest states are too close to rank with confidence."]}, "run_times": {"relaxation_and_ground_state": ["The learned potential PET-OMat, first guess at the structure, which DFT may not use (12 atoms): 8 s on 4 vCPUs (AMD EPYC).", "r²SCAN+rVV10 single point, 3 runs (12 atoms): from 20 s (150 k-points, light settings) to 27 s (30 k-points, spin-polarised) on 4 vCPUs (AMD EPYC), summing to 74 s.", "r²SCAN+rVV10 single point, 18 runs (spin-polarised): from 12 s (12 atoms, 150 k-points, light settings) to 40 s (24 atoms, 80 k-points, light settings) on 16 vCPUs, summing to 6.8 min.", "r²SCAN+rVV10 relaxation, 9 runs (spin-polarised): from 16 s (12 atoms, 112 k-points, 2 steps) to 64 s (24 atoms, 56 k-points, 6 steps) on 16 vCPUs, summing to 6.4 min.", "r²SCAN+rVV10 single point with band energies (6 atoms, 600 k-points, bands at 243 k-points, spin-polarised): 37 s on 16 vCPUs (AMD EPYC).", "r²SCAN+rVV10 single point with density of states (6 atoms, 128 k-points, 1,024-point k-mesh for the density of states, spin-polarised): 11 s on 16 vCPUs (AMD EPYC).", "r²SCAN+rVV10+SOC single point with density of states (6 atoms, 128 k-points, 1,024-point k-mesh for the density of states): 61 s on 16 vCPUs (Intel Xeon).", "Together these used 4.1 vCPU-hours."]}}